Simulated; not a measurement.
{"formula": "Y2Mo4O15", "space_group": "P2_1/c", "property": "Seebeck coefficient against doping and temperature", "of": {"carriers": "electrons"}, "method": {"name": "Boltzmann equation at a constant relaxation time, on r²SCAN's bands with spin–orbit coupling", "program": "The DFT code and BoltzTraP2 26.3.1", "known_error": "In our only tests with gaps over 1 eV in r²SCAN, on three oxides and TiCoSb, whose gaps reach 2.2 eV, it fell short of all 14 measured coefficients, typically by a third. Our checks add no k-points between the lines that a note describes, so a value can occasionally be off by several times what they show, above all where many bands cross near an edge, as in a supercell."}, "notes": ["Each mass is that of one parabolic band with as many electrons and the same conductivity or Seebeck coefficient.", "The values without an axis are for grains of all orientations side by side. In so low a symmetry the axes are the conductivity's principal ones, which are found anew at each doping and temperature.", "While one sign of carrier conducts, the coefficient depends on how the relaxation time changes with energy, and not on its length. The second set of values has scattering in proportion to the density of states, which in doped crystals missed measurements by more, nearly always falling short, and sometimes had the wrong sign.", "The highest power factor is sought among the dopings of 10¹⁷ to 10²¹ per cm³ that give the coefficient the carriers' own sign, and leave the Fermi level within 0.5 eV of the gap.", "Doping only moves the Fermi level in the static crystal's bands, which is crude at 10²¹ per cm³. Phonon drag and polarons are left out, and whether the crystal can be so doped or so heated isn't calculated.", "The remaining notes are on the crystal's structure and ground state.", "In a wide-gap oxide of Ti, V, Nb, Ta, Mo or W, the gap in r²SCAN is typically 0 to 15% below the measured edge of absorption, by our tests."], "structure": {"cell": {"a": 6.818, "b": 9.605, "c": 10.587, "beta": 105.27}, "sites": [["Y", "4e", 0.2892, 0.0231, 0.7246], ["Mo", "4e", 0.1196, 0.0962, 0.1551], ["Mo", "4e", 0.4195, 0.7435, 0.9893], ["O", "2a", 0, 0, 0], ["O", "4e", 0.0523, 0.0292, 0.2914], ["O", "4e", 0.1108, 0.2227, 0.6461], ["O", "4e", 0.2557, 0.6352, 0.3843], ["O", "4e", 0.2814, 0.6529, 0.0821], ["O", "4e", 0.3767, 0.0567, 0.1812], ["O", "4e", 0.3802, 0.168, 0.9006], ["O", "4e", 0.4791, 0.1266, 0.6039]], "relaxed_in": "r²SCAN", "starting_structure": "a measured one from the Crystallography Open Database"}, "values": {"net_doping_per_cm3": [1e+18, 1e+19, 1e+20, 1e+21], "seebeck_coefficient_microvolt_per_K": {"300 K": [-628, -430, -237, -61], "600 K": [-710, -512, -314, -120], "900 K": [-751, -553, -355, -158]}, "seebeck_coefficient_with_scattering_by_density_of_states_microvolt_per_K": {"300 K": [-559, -361, -167, 10], "600 K": [-655, -457, -259, -64], "900 K": [-705, -506, -308, -111]}, "seebeck_coefficient_by_axis_microvolt_per_K": {"best conducting": {"300 K": [-630, -432, -240, -63], "600 K": [-706, -508, -310, -112], "900 K": [-742, -543, -345, -145]}, "second": {"300 K": [-636, -438, -245, -65], "600 K": [-710, -512, -314, -116], "900 K": [-747, -548, -350, -151]}, "third": {"300 K": [-604, -406, -212, -44], "600 K": [-721, -522, -326, -154], "900 K": [-786, -588, -391, -205]}}, "conductivity_over_relaxation_time_1e18_per_ohm_m_s": {"300 K": [0.0057, 0.057, 0.52, 2.9], "600 K": [0.0023, 0.023, 0.22, 1.6], "900 K": [0.0014, 0.014, 0.14, 1.1]}, "conductivity_over_relaxation_time_by_axis_1e18_per_ohm_m_s": {"best conducting": {"300 K": [0.0078, 0.077, 0.71, 4.0], "600 K": [0.0031, 0.031, 0.3, 2.1], "900 K": [0.0018, 0.018, 0.18, 1.4]}, "second": {"300 K": [0.0065, 0.065, 0.6, 3.5], "600 K": [0.0027, 0.027, 0.26, 1.9], "900 K": [0.0016, 0.016, 0.16, 1.3]}, "third": {"300 K": [0.0029, 0.028, 0.25, 1.0], "600 K": [0.0011, 0.011, 0.1, 0.71], "900 K": [0.00071, 0.0071, 0.07, 0.6]}}, "fermi_level_above_the_conduction_band_bottom_eV": {"300 K": [-0.13, -0.07, -0.01, 0.07], "600 K": [-0.34, -0.22, -0.1, 0.03], "900 K": [-0.57, -0.39, -0.21, -0.02]}, "conductivity_mass_in_electron_masses": {"300 K": [4.9, 5.0, 5.4, 9.9], "600 K": [12, 12, 13, 18], "900 K": [20, 20, 21, 26]}, "seebeck_mass_in_electron_masses": {"300 K": [2.8, 2.8, 2.8, 2.1], "600 K": [2.7, 2.7, 2.6, 2.3], "900 K": [2.5, 2.5, 2.4, 2.2]}, "highest_power_factor_over_relaxation_time_1e10_W_per_m_K2_s": {"300 K": 3.2, "600 K": 3.0, "900 K": 2.9}, "doping_at_that_power_factor_per_cm3": {"300 K": 2e+20, "600 K": 4e+20, "900 K": 6e+20}, "seebeck_coefficient_at_that_power_factor_microvolt_per_K": {"300 K": -182, "600 K": -196, "900 K": -200}, "gap_of_these_bands_eV": 3.76}, "ground_state": {"method": "r²SCAN", "program": "dft", "energy_above_hull_meV_per_atom": 0, "magnetic_order": "none"}, "notes_on_the_results": {"notes": ["The bands have a gap of 3.76 eV, against a gap of 3.76 eV without spin–orbit coupling.", "Within 0.3 eV of their bottom, the conduction bands have minima at Γ (one valley), at the zone-boundary point k = (0.5, 0.5, −0.5) (one valley, 0.12 eV higher), at the zone-boundary point k = (0.5, 0.5, 0) (one valley, 0.21 eV higher), at the zone-boundary point k = (0.5, 0.5, 0) (one valley, 0.23 eV higher) and further off at other points. Here k is in the reciprocal axes of the conventional cell. Valleys with a barrier of under 15 meV between them count as one. Where two bands cross, the interpolation can make the crossing look like a valley.", "The sums count the calculated bands' states within 1.2 eV of the band edges, with BoltzTraP2's limit on the Fermi function's argument (fd._FD_XMAX) set to 60. For the second set, our script finds the mean squared velocity at each energy in bins of 0.005 meV, on up to eight randomly shifted k-meshes.", "BoltzTraP2 interpolated the bands from 117 k-points that symmetry leaves distinct, and misses further points near the edges by about 4 meV. The crystal's lattice planes lie up to 10.2 Å apart, so each k-point near a band edge was put on a line of 12 across the zone, at right angles to those planes. As a check, the sums were repeated with lines of half as many, and with a Fourier series that is smoother from one line to the next, each time with other random shifts. That changes the given tables of Seebeck coefficients and conductivities by 4% or less, with a coefficient's size taken as at least 86 μV/K and at most 500."]}, "run_times": {"this_property": ["r²SCAN+SOC single point with band energies, 2 runs (42 atoms, 20 k-points): 80 s (bands at 24 k-points) and 92 s (bands at 41 k-points) on 16 vCPUs (AMD EPYC).", "r²SCAN+SOC single point with band energies (42 atoms, 20 k-points, bands at 94 k-points): 5.9 min on 16 vCPUs (Intel Xeon).", "BoltzTraP2, band interpolation and Boltzmann transport, 3 runs (42 atoms, 46 bands): from 61 s (60 irreducible k-points) to 69 s (117 irreducible k-points) on 4 vCPUs (AMD EPYC), summing to 3.2 min.", "BoltzTraP2, band interpolation and search for valleys (42 atoms, 46 bands, 29 irreducible k-points): 4 s on 4 vCPUs (AMD EPYC).", "Together these used 2.6 vCPU-hours."]}}